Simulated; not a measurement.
{"formula": "Co4Ga3Sn", "space_group": "R-3m", "property": "magnetic moments under pressure", "method": {"name": "r²SCAN, from cells of slightly less and more volume with the shape and atoms relaxed, at 0 K", "program": "dft", "known_error": "In our tests of r²SCAN on three strongly magnetic metals, the net moment's fall with pressure was within 12% of the measured one in two of them, but three times too small in YFe₂, and in 29 crystals whose d ln m/d ln V was 1 or more, another meta-GGA found no magnetic order in half, and typically differed by a factor of two in the rest."}, "notes": ["The values leave out spin–orbit coupling.", "The remaining notes are on the crystal's structure and ground state.", "r²SCAN puts the magnetic metals Cr, Fe and Co too low in energy beside many of their compounds, so one that has been made can seem unstable, most of all where that element is among its competing phases. r²SCAN puts grey tin, the reference for Sn, about 0.1 eV per atom too far below white tin, the metal (against the real difference in Mehl et al., arXiv:2010.07168). So a metal's formation energy can be about 0.1 eV too high for each Sn atom, as our fit to measured intermetallics also finds, with a wide scatter. That changes its energy above the hull only where elemental Sn is a competing phase.", "r²SCAN can give a metal moments that are too large, or that the real one lacks, and can choose the wrong order."], "caution": "The crystal's structure or ground state is in some doubt; see the notes after the results.", "structure": {"cell": {"a": 4.119, "c": 20.573}, "sites": [["Co", "6c", 0, 0, 0.1196], ["Co", "6c", 0, 0, 0.3725], ["Ga", "3a", 0, 0, 0], ["Ga", "6c", 0, 0, 0.2536], ["Sn", "3b", 0, 0, 0.5]], "relaxed_in": "r²SCAN", "starting_structure": "a calculated one from the Alexandria database"}, "values": {"log_moment_slope_with_log_volume": 2.16, "hydrostatic_bulk_modulus_GPa": 164}, "ground_state": {"method": "r²SCAN", "program": "dft", "energy_above_hull_meV_per_atom": 96, "magnetic_order": "antiferromagnetic", "kind_of_order_is_decided_in_this_method": false}, "notes_on_the_results": {"notes": ["With 2% less and more volume (steps of 0.02 in ln V), and the shape and atoms relaxed, in the same magnetic order, the pressure changes by +3.46 and −3.10 GPa, which is a bulk modulus of 164 GPa. Each 1% of volume changes a by 0.29% and c by 0.42%.", "The integral of the spin density's size, which is 0.49 μB per atom, changes by −4.26% when squeezed and by +4.38% when stretched, so d ln m/d ln V is 2.16.", "The remaining notes are on the crystal's structure and ground state.", "The magnetic order is undecided, since the lowest states are too close to rank with confidence."]}, "run_times": {"this_property": ["r²SCAN relaxation in a fixed cell, 7 runs (16 atoms, 432 k-points, spin-polarised): from 19 s (1 step) to 33 s (3 steps) on 16 vCPUs (AMD EPYC), summing to 3.2 min."]}}